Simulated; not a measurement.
{"step": "AlH3(N(CH3)3)* → AlH3* + N(CH3)3*", "covered_by": "dmap*, 2 in the cell, or 1.1 a nm²", "abbreviations": {"dmap": "1-dimethylamino-2-propoxide, C5H12NO"}, "face": "θ-CuAl₂(001)", "about": "Part of a network of reactions for the thermal atomic layer deposition of CuAl2 on itself. The slab was cut from the crystal at rev-vdW-DF2's lattice (a = 6.044, c = 4.870 Å), and is 7.1 Å thick, with its lowest 55% of atoms held and Al outermost. In rev-vdW-DF2 it had the lowest surface energy of 29 endings of 9 low-index faces that aren't polar, each in its smallest cell, at chemical potentials midway between those of the film's equilibria with its two neighbouring solids. In rev-vdW-DF2's tests of this slab with Cl, CO and an adatom, a finer k-mesh than the energies' moved an energy of adsorption by up to 0.07 eV (5.8%), a wider cell (where the site was the same) by 0.02 eV (1.8%), and more held layers by 0.10 eV (8.0%), where the percentages are of those energies' mean size. The film is taken to be this form of the crystal, though it may grow in another, or be amorphous.", "method": "Plane-wave PAW DFT in our DFT code. rev-vdW-DF2 made the structures and vibrations, from starts that learned potentials proposed, and r²SCAN+rVV10, optB88-vdW and RPBE are single points on those structures. optB88-vdW is close kin to rev-vdW-DF2, so their agreement shows little. RPBE has no dispersion, so it binds large fragments too weakly, to the slab and to each other. A star marks what is adsorbed. Energies are electronic, with no zero-point energy unless they say so. PET-MAD ran with D3 dispersion. The slab is Al80Cu30, with its lowest 60 atoms held, in a cell of 1.83 nm² by 27.5 Å, with a dipole correction. Its k-mesh is 2×2 shifted for structures and 3×3 for energies, which are extrapolated from a Gaussian smearing of 0.2 eV. Each energy had a search for lower electronic states. rev-vdW-DF2's also tested for a magnet, and the other methods have spin only where it found one. In a bond or a structure the slab's atoms are marked (s) and the layer's (l), and z is from the slab's highest atom under the layer alone. Atoms count as bonded within 1.22 times the sum of their covalent radii plus 0.1 Å, and hollows of different stacking aren't told apart. Wavenumbers are with the slab held still, so by the reduced mass the stretch of a bond to one of its atoms is too low, by up to about half where that atom is much the lighter. The layer is held still too, so the stretch of a heavy atom's bond to one of its light atoms can be several times too low. The layer's copies are spectators, and whatever the equation names is added to them. Every structure has that same count, which stay whole on the slab but are arranged anew, and its energy is taken against the layer alone, as its own search arranged it, which needn't be the lowest way. What is added can squeeze the spectators into the rest of a small cell, which can cost more than on a wide face at this coverage. Only a metal atom that is added, bare or in a complex, may bond to spectators, and not if one of its ligands is their like. Any other bond to one counts as another species, and so as another step. Whether such a layer would form, or last at a process's temperature, isn't tested here. Each reactant and product is at its lowest found, in a cell of its own with the whole layer. But AlH3(N(CH3)3)* was sought by landing the free molecule, so a lower form may lie behind a barrier. A path may pass through such a form, and the values still count from the given one.", "the_layer_alone_in_rev-vdW-DF2": {"copies_by_their_bonds": {"N to 1 Al; O to 2 Al": 2}, "it_rebuilds_the_face": "It moves atoms of the slab by up to about 0.8 Å."}, "search": "The learned potential PET-MAD began 18 scans and 40 guesses with the bonds half made, tried tops in 80 further arrangements of the spectators, and refined the lowest. DFT tried 3 of its lowest paths, and a lower one may exist. Moves between sites, of the spectators too, are taken to be faster than the step.", "known_errors": ["Against 15 barriers of small molecules on Ru, Rh, Ir and NiAl, derived from measurements (three are those of functionals that match molecular beams, one of them RPBE), the mean absolute error was 0.41 eV (46% of the mean size) in rev-vdW-DF2, 0.50 (55%) in r²SCAN+rVV10, 0.35 (39%) in optB88-vdW and 0.16 (18%) in RPBE. On average rev-vdW-DF2 put the 7 from the gas 0.56 eV (77%) too low, the 5 splittings on the surface 0.29 eV (31%) too low and the 3 recombinations 0.28 eV (22%) too high. In rev-vdW-DF2, 29 differences between them of over 0.2 eV (0.87 on average) were 58% off, and 86% had the right sign. So rev-vdW-DF2 missed our pass mark (0.2 eV and 25%, with differences under 50% off and 85% right in sign). RPBE met it. Trends between faces are barely tested. No measured case had a halogen, a precursor or a large ligand, or was on Mo or a silicide.", "In all 26 whole reactions that were checked against tabulated enthalpies (of metal halides, carbonyls and RuO₄), all four methods put the way from the gaseous precursor to the film too far uphill, by a mean 1.6 to 1.9 eV a molecule (47% to 57% of the mean size). Their spread doesn't show this error, and how it's shared among the steps is unknown.", "That check is of clean faces. Among spectators only two values were checked, water's binding among O on Ru and CO's barrier to burning among O on Rh (with 0.44 of a layer, against the measured 0.5), and the mean absolute error was 0.18 eV (20% of the mean size) in rev-vdW-DF2, 0.33 (37%) in r²SCAN+rVV10, 0.18 (21%) in optB88-vdW and 0.27 (30%) in RPBE. These are too few for a pass.", "A lower arrangement may exist. A fragment that is no step's reactant has seldom had such a start.", "Of 161 random states and tops on covered faces, a search twice as long from another seed found one lower by over 0.1 eV for 29 (18%), by 1.12 eV at most, and only a higher one for 25. It found one for 1 of the 2 that had none.", "In 14 random cases with no spin in the narrower cells, VASP's r²SCAN+rVV10 gave the saddles' heights over their two ends within 0.008 eV of this program's on average (1.0% of their mean size), and 0.04 eV at worst."], "outcome": "In DFT a rough band between a minimum of the reactants and one of the products showed no saddle above both, so the top is the highest minimum on it.", "top_above_the_reactants_eV": {"covered": {"rev-vdW-DF2": 0.62, "r²SCAN+rVV10": 0.76, "optB88-vdW": 0.58, "RPBE": 0.63, "range": "0.18 eV, 28% of their mean size (0.18 eV without RPBE)"}, "clean": {"rev-vdW-DF2": 0.82, "r²SCAN+rVV10": 0.97, "optB88-vdW": 0.81, "RPBE": 0.73}}, "top_above_the_free_molecule_eV": {"covered": {"rev-vdW-DF2": -0.99, "r²SCAN+rVV10": -1.01, "optB88-vdW": -1.05, "RPBE": -0.18, "range": "0.87 eV, 108% of their mean size (0.06 eV without RPBE)", "signs": "agree"}, "clean": {"rev-vdW-DF2": -0.93, "r²SCAN+rVV10": -1.03, "optB88-vdW": -0.91, "RPBE": -0.31}}, "rise_of_the_top_from_the_clean_face_eV": {"rev-vdW-DF2": -0.06, "r²SCAN+rVV10": 0.02, "optB88-vdW": -0.14, "RPBE": 0.13, "range": "0.27 eV, of values near zero (0.16 eV without RPBE)", "signs": "differ, but only by RPBE's"}, "entrance": "PET-MAD pressed the molecule through the layer onto the slab and lifted it off in several ways, and DFT relaxed only the highest point of the lowest one or two, with the height of its centre held and springs that keep its bonds from stretching far, which can raise it. A point whose layer then moved by over 0.8 Å is passed over, so the easiest way in may be lower. It lay 5.7 Å from the slab, and at -0.12 eV against the free molecule in rev-vdW-DF2. So no clear barrier over the gas was seen, but the potential may hide one further in. The layer moved by up to 0.4 Å in that relaxation, so a point further in may lie higher.", "rates": {"about": "By transition-state theory, at kT/h over the highest in free energy of the top and the two sides, with no tunnelling, diffusion or count of equivalent paths. Where two fragments meet, a constant is per site, and is to be multiplied by both coverages. The adsorbate's atoms vibrate harmonically on a rigid slab, with imaginary modes and those under 50 cm⁻¹ raised to that, which understates the entropy of what is loosely bound. They leave out the layer's own vibrations and the entropy of its arrangements. The products apart have no energy here, so no rise to them is counted.", "°C": [200, 300, 400], "forward": {"rev-vdW-DF2_zero_point_change_to_the_top_eV": -0.09, "rev-vdW-DF2_prefactor_over_the_top_at_300_°C_per_s": "2.8e+14", "log10_rate_constant_per_s": {"rev-vdW-DF2": [8.7, 9.8, 10.6], "r²SCAN+rVV10": [7.2, 8.6, 9.6], "optB88-vdW": [9.1, 10.1, 10.9], "RPBE": [8.6, 9.8, 10.6], "range": [1.9, 1.5, 1.3], "range_without_RPBE": [1.9, 1.5, 1.3]}}, "from_the_gas": {"about": "Of an ideal gas that is trapped at every collision, and then either leaves or takes this step, on 15 sites a nm². It assumes a free way to where the path begins, which may be a ready hole in the layer, so the real chance may be orders of magnitude lower.", "collisions_per_site_and_s_at_10_Pa": [8600.0, 7800.0, 7200.0], "log10_chance_per_collision_if_the_way_in_is_free": {"rev-vdW-DF2": [0.0, 0.0, 0.0], "r²SCAN+rVV10": [0.0, 0.0, 0.0], "optB88-vdW": [0.0, 0.0, 0.0], "RPBE": [-1.0, -1.2, -1.3], "range": [1.0, 1.2, 1.3], "range_without_RPBE": [0.0, 0.0, 0.0]}}}, "in_rev-vdW-DF2": {"apart": {"AlH3(N(CH3)3)*": "Al to 4 Al and 1 Cu; H to 1 Al (×3)"}, "along_the_path": {"before": {"eV_against_the_top_on_the_structures_mesh": -0.6, "parting_Al1–N6_Å": 2.16, "bonded": "Al to 4 Al and 1 Cu; H to 1 Al (×3)"}, "top": {"eV_against_the_top_on_the_structures_mesh": 0.0, "parting_Al1–N6_Å": 4.05, "bonded": "Al to 4 Al and 1 Cu; H to 1 Al (×3)"}, "after": {"eV_against_the_top_on_the_structures_mesh": 0.0, "parting_Al1–N6_Å": 4.05, "bonded": "Al to 4 Al and 1 Cu; H to 1 Al (×3)"}}, "at_the_top": {"bonds_to_the_slab_Å": {"Al1–Cu(s)": [2.54], "Al1–Al(s)": [2.61, 2.76, 2.79, 2.79], "H15–Al(s)": [1.75], "H16–Al(s)": [1.8], "H17–Al(s)": [1.74]}, "own_bonds_Å": {"C2–N6": 1.45, "N6–C7": 1.45, "N6–C11": 1.45, "Al1–H15": 1.83, "Al1–H16": 1.77, "Al1–H17": 1.84}, "bader_charge_e": -1.23, "bader_charges_e": {"Al1": 1.33, "C2": 0.34, "N6": -0.97, "C7": 0.34, "C11": 0.34}, "work_function_eV": {"the_layer_alone": 2.5, "with_it": 2.56}, "wavenumbers_cm-1": "16 39 45 58 61 89 208 221 241 251 261 265 339 417 423 524 585 684 827 935 981 1038 1041 1048 1057 1081 1084 1145 1159 1190 1240 1269 1274 1382 1385 1412 1420 1421 1426 1436 1446 1449 2769 2774 2791 2944 2952 2955 2990 2998 3011", "to_the_nearest_spectators_Å": ["H4–H(l) 2.24", "H9–H(l) 2.30"], "structure_Å": "Al1 0.00 0.00 1.16; C2 3.97 2.60 3.11; H3 4.25 3.45 2.46; H4 4.41 1.69 2.69; H5 4.41 2.77 4.13; N6 2.53 2.47 3.15; C7 1.86 3.70 3.51; H8 2.09 4.03 4.55; H9 2.18 4.50 2.82; H10 0.77 3.57 3.42; C11 2.11 1.36 3.97; H12 1.01 1.24 3.92; H13 2.56 0.43 3.61; H14 2.39 1.49 5.05; H15 1.57 -0.94 1.34; H16 -0.78 -1.57 1.42; H17 -1.71 0.65 1.35; Cu(s) -0.07 -0.11 -1.38; Al(s) -2.02 1.24 -0.25; Al(s) 1.25 1.93 -0.08; Al(s) -1.36 -1.99 -0.23; Al(s) 1.86 -1.49 -0.29; H(l) 6.63 1.85 2.55; H(l) 2.36 6.63 1.99"}}, "notes": ["Some of the clean face's values are from a cell of another width."], "notes_on_the_results": {"doubts": ["AlH3(N(CH3)3)*, with the layer, moves an atom of the slab by about 0.81 Å, so it doesn't simply lie on the face as that was cut.", "The top, with the layer, moves an atom of the slab by about 0.83 Å, so it doesn't simply lie on the face as that was cut."]}, "run_times": ["a search for a fragment's layers with the learned potential PET-MAD (300 atoms): 11,188 s on 16 vCPUs (AMD EPYC).", "anneals by molecular dynamics, and relaxations with a learned potential, and not DFT (148 atoms): 99 s on one shared H100.", "relaxations with a learned potential, and not DFT (148 atoms): 2 s on one shared H100.", "rev-vdW-DF2 relaxation of a slab in our DFT code, 4 runs (148 atoms): 254 to 290 s each on 16 vCPUs (AMD EPYC).", "rev-vdW-DF2 single point on a slab in our DFT code, with a search for lower electronic states, 3 runs (148 to 165 atoms): 37 to 263 s each on 16 vCPUs (AMD EPYC).", "a search for a fragment's poses with the learned potential PET-MAD (127 atoms): 2,120 s on 16 vCPUs (Intel Xeon).", "a search for a step's saddles with the learned potential PET-MAD, 2 runs (127 to 165 atoms): 2,275 to 4,636 s each on 16 vCPUs (AMD EPYC, Intel Xeon).", "a search for a fragment's poses among spectators with the learned potential PET-MAD (165 atoms): 2,235 s on 16 vCPUs (Intel Xeon).", "rev-vdW-DF2 search for a saddle and its ends in our DFT code, with the learned potential PET-MAD choosing the steps (165 atoms): 8,914 s on 16 vCPUs (Intel Xeon).", "r²SCAN+rVV10 single point on a slab in our DFT code, with a search for lower electronic states, 2 runs (148 to 165 atoms): 221 to 265 s each on 16 vCPUs (AMD EPYC).", "optB88-vdW single point on a slab in our DFT code, with a search for lower electronic states, 2 runs (148 to 165 atoms): 99 to 131 s each on 16 vCPUs (AMD EPYC, Intel Xeon).", "RPBE single point on a slab in our DFT code, with a search for lower electronic states, 2 runs (148 to 165 atoms): 79 to 99 s each on 16 vCPUs (AMD EPYC).", "rev-vdW-DF2 force constants of an adsorbate by finite differences in our DFT code, 3 runs (165 atoms): 761 to 1,361 s each on 16 vCPUs (AMD EPYC)."]}